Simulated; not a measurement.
{"material": "amorphous SiO₂/largely crystalline HfO₂ with an oxide layer of 50% Nb and 50% Tl", "family": "dipole layers between amorphous silica and largely crystalline hafnia", "design": {"dopant": "Nb", "codopant": "Tl", "share": 50}, "added_cations_1e14_per_cm2": {"Nb": 3.63, "Tl": 3.63}, "method": "Learned potentials made this structure. NEP89 quenched the two films, and PET-MAD relaxed them, and then, with every mass set to 25 u, melted the middle of the stack at 5000 K, held it at 3200 K for 4.5 ps, cooled it to 1400 K in 9 ps and then to 100 K, and relaxed it. r²SCAN at 500 eV (PAW, Γ point, dipole correction) then relaxed it for up to 12 steps, towards 0.12 eV/Å. Atoms tagged 0 stayed where the potentials put them, and those tagged 2 moved as one body. The undoped stacks' and crystalline oxides' values were calculated beforehand in the DFT code, with the same PAW files. A threshold shift is the vacuum step of a blank, which is the same stack with a layer of HfO₂, less this stack's.", "check_against_measurements": "This method missed its check: for six elements, differences between mean shifts were 0.32 V off, where 0.25 was allowed and predicting no change gives 0.44. That supports a large change's direction, and not its size. The other quantities are unchecked. No measured shift was compared for Nb. No measured shift was compared for Tl.", "limits": "There is no silicon channel, gate metal or fixed charge, and the layer was put at the interface by hand. The potentials have no explicit long-range electrostatics. PET-MAD's energies favour large dipoles more than r²SCAN's do, so it probably exaggerates differences between layers. The slab's free faces can set its gap. The melt's height is fixed by an assumed volume for each oxide, which the added thickness mostly repeats.", "note": "This is one small glass. Its step scatters from glass to glass by 0.6 to 1.2 V, depending on the layer, so only the mean of many is a prediction. A state's shares are as the DFT code divides it among the atoms, and another division would give other shares.", "zero_of_the_shifts": "The blank only adds HfO₂ to HfO₂, which should shift nothing, yet its vacuum step lies 0.26 ± 0.05 V from that of the stack with no layer, for an unknown cause. So the zero of these shifts is unsure by about that much, and those from the blank were mostly more negative than the measured ones.", "threshold_shift_of_all_cells_V": {"mean": -0.577, "standard_error": 0.077, "cells": 125, "mean_from_the_stack_with_no_layer": -0.313}, "r2SCAN": {"vacuum_step_hafnia_less_silica_eV": -0.796, "slab_gap_eV": 2.798, "highest_filled_state_shares": {"O": 0.94, "Si": 0.04, "Hf": 0.0, "Nb": 0.0, "Tl": 0.02}, "lowest_empty_state_shares": {"O": 0.32, "Si": 0.01, "Hf": 0.01, "Nb": 0.65, "Tl": 0.0}, "threshold_shift_V": -0.748, "largest_force_left_eV_per_angstrom": 0.042, "dopants": {"Nb": {"effective_coordination_number": 4.66, "oxygen_bond_angstrom": 1.926, "share_of_its_oxygens_on_Si": 0.38, "share_of_its_oxygens_on_Hf": 0.44}, "Tl": {"effective_coordination_number": 5.17, "oxygen_bond_angstrom": 2.792, "share_of_its_oxygens_on_Si": 0.48, "share_of_its_oxygens_on_Hf": 0.48}}, "Si_O_Si_bridges": 44, "oxygens_on_one_Si": 8, "O_O_bonds": 0}, "structure_from_the_learned_potentials": {"cell_angstrom": [10.5, 10.5, 29.0], "elements": "O Si Si Si O O O Si O O O O O O O Si O O Si Si O O Si O O Si O O Si O Si O Si O Si O O O Si O O O O O Si Si O O O Si O O O O Si O O Si O O O O O Si O Si O Si Si Si O O O O O Hf O Hf O O Hf Hf Hf Hf Hf O O O Hf O O O O Hf O Hf O O O O O O O O O O O O O Hf O Hf Hf O Hf Hf O O O O Hf Hf O O O Hf O O Hf O Hf Hf Hf O O O Hf O O O O Hf O O Nb O O O Nb O O O O O Tl O Nb Tl Tl Nb O Tl O O", "tags": "11101010011010101100010010001110100001111110111101101010100001010011101011112111111121212122222122121222122212212221111121112221112222112212212111111111111111111111", "positions_angstrom": [[1.562, 3.645, 10.201], [6.004, 8.511, 10.205], [2.292, 6.429, 12.848], [6.634, 8.382, 7.393], [2.727, 1.609, 14.119], [3.826, 2.789, 8.708], [6.995, 9.136, 11.338], [9.465, 2.589, 8.16], [0.504, 2.255, 7.697], [9.09, 8.129, 12.565], [1.637, 8.687, 9.988], [0.215, 10.23, 7.654], [4.422, 8.975, 10.309], [9.564, 5.928, 5.973], [5.052, 1.265, 13.192], [0.152, 10.073, 6.019], [3.135, 6.321, 14.208], [6.784, 4.976, 13.945], [8.408, 1.641, 5.724], [4.251, 2.934, 7.168], [5.741, 6.997, 7.394], [2.973, 10.415, 11.916], [5.97, 5.375, 7.315], [7.142, 5.053, 6.252], [6.003, 6.887, 10.318], [5.689, 0.572, 5.986], [8.088, 7.968, 6.849], [10.138, 7.206, 8.284], [0.53, 2.425, 10.472], [10.471, 6.755, 10.767], [5.841, 5.265, 10.21], [8.391, 1.663, 7.358], [2.988, 3.976, 10.952], [6.766, 9.087, 8.835], [2.854, 0.858, 6.031], [1.548, 0.157, 5.359], [4.211, 0.313, 5.316], [1.177, 1.034, 9.882], [0.11, 7.984, 9.701], [8.152, 2.894, 12.813], [4.301, 4.792, 10.397], [8.864, 0.328, 12.127], [2.398, 4.176, 15.705], [4.683, 4.481, 6.869], [8.607, 9.335, 11.546], [2.929, 8.995, 11.038], [8.97, 5.436, 12.551], [9.536, 2.539, 9.776], [3.076, 2.492, 6.106], [7.655, 4.469, 12.68], [6.767, 4.555, 11.328], [6.43, 4.784, 8.751], [9.482, 9.088, 10.176], [9.149, 4.119, 7.764], [9.903, 6.73, 12.287], [2.651, 0.53, 7.642], [2.846, 7.755, 12.085], [9.586, 7.378, 6.75], [9.504, 0.503, 5.325], [8.792, 3.213, 5.325], [6.974, 1.133, 5.135], [3.404, 2.56, 11.663], [6.045, 9.573, 6.48], [3.493, 1.302, 12.697], [5.433, 1.809, 7.022], [8.686, 4.574, 6.27], [0.162, 2.287, 12.032], [9.336, 1.743, 12.803], [3.022, 5.728, 15.722], [1.196, 0.878, 8.275], [4.604, 5.914, 16.213], [10.424, 8.464, 5.853], [8.377, 2.432, 20.216], [1.504, 2.396, 20.142], [4.892, 4.926, 20.047], [8.512, 6.411, 18.343], [10.144, 1.028, 22.05], [3.137, 3.782, 19.726], [4.917, 7.618, 20.19], [10.217, 5.151, 18.07], [4.973, 0.958, 18.479], [10.102, 3.802, 19.691], [10.185, 9.007, 19.708], [6.656, 8.897, 19.707], [6.644, 4.807, 23.438], [4.703, 3.336, 15.241], [4.896, 8.759, 23.803], [4.8, 2.351, 20.11], [4.896, 7.391, 22.332], [1.385, 10.16, 20.019], [3.14, 3.556, 21.852], [6.644, 6.274, 22.044], [10.148, 3.556, 21.855], [10.144, 4.805, 23.441], [3.142, 1.027, 22.047], [8.362, 1.08, 18.546], [4.892, 3.509, 23.803], [1.397, 8.755, 23.804], [6.639, 7.38, 18.258], [10.143, 6.275, 22.048], [7.083, 0.157, 14.495], [1.396, 3.508, 23.815], [1.394, 0.698, 23.865], [8.394, 0.702, 23.864], [3.142, 10.448, 18.234], [8.391, 5.953, 23.862], [6.651, 3.554, 21.855], [4.895, 0.7, 23.857], [8.254, 4.897, 19.646], [4.895, 2.14, 22.331], [6.652, 8.804, 21.849], [1.434, 1.106, 18.561], [1.394, 7.39, 22.33], [1.393, 5.952, 23.862], [8.395, 7.392, 22.33], [1.409, 6.371, 18.475], [8.45, 10.114, 19.918], [2.471, 5.049, 12.068], [10.121, 2.36, 18.31], [1.382, 7.635, 20.151], [10.144, 10.052, 23.435], [3.167, 9.037, 19.762], [4.779, 0.994, 16.221], [6.657, 2.212, 18.333], [3.146, 6.276, 22.048], [6.647, 10.055, 23.434], [10.146, 8.804, 21.848], [10.334, 10.374, 18.034], [6.559, 3.687, 19.703], [8.432, 7.605, 20.14], [1.394, 2.143, 22.339], [8.396, 2.144, 22.337], [3.144, 10.052, 23.434], [8.4, 3.51, 23.814], [1.44, 1.338, 16.412], [1.354, 4.895, 19.971], [3.143, 4.804, 23.439], [6.648, 1.026, 22.044], [6.613, 10.224, 18.159], [4.896, 5.952, 23.865], [8.398, 8.758, 23.805], [4.815, 6.304, 18.519], [3.144, 8.804, 21.847], [3.221, 7.686, 18.278], [6.373, 4.698, 15.887], [8.49, 0.808, 16.543], [3.228, 2.482, 17.931], [4.931, 10.119, 20.006], [6.034, 1.51, 14.861], [1.811, 6.545, 16.408], [0.71, 6.627, 13.244], [10.134, 7.655, 18.175], [10.378, 9.383, 15.305], [3.103, 5.156, 18.246], [10.128, 4.42, 15.542], [6.075, 4.664, 17.854], [10.195, 0.533, 15.902], [2.616, 8.958, 15.736], [7.804, 8.562, 15.532], [3.162, 2.453, 15.85], [7.877, 5.717, 16.396], [5.558, 1.659, 9.784], [9.864, 1.56, 14.308], [7.125, 2.979, 15.63]]}, "structure_after_r2SCAN": {"cell_angstrom": [10.5, 10.5, 29.0], "elements": "O Si Si Si O O O Si O O O O O O O Si O O Si Si O O Si O O Si O O Si O Si O Si O Si O O O Si O O O O O Si Si O O O Si O O O O Si O O Si O O O O O Si O Si O Si Si Si O O O O O Hf O Hf O O Hf Hf Hf Hf Hf O O O Hf O O O O Hf O Hf O O O O O O O O O O O O O Hf O Hf Hf O Hf Hf O O O O Hf Hf O O O Hf O O Hf O Hf Hf Hf O O O Hf O O O O Hf O O Nb O O O Nb O O O O O Tl O Nb Tl Tl Nb O Tl O O", "tags": "11101010011010101100010010001110100001111110111101101010100001010011101011112111111121212122222122121222122212212221111121112221112222112212212111111111111111111111", "positions_angstrom": [[1.579, 3.511, 10.112], [6.033, 8.434, 10.198], [2.294, 6.222, 12.78], [6.634, 8.382, 7.393], [2.72, 1.23, 13.993], [3.826, 2.789, 8.708], [7.009, 9.067, 11.329], [9.465, 2.589, 8.16], [0.504, 2.255, 7.697], [9.081, 8.003, 12.546], [1.658, 8.512, 9.961], [0.215, 10.23, 7.654], [4.438, 8.819, 10.26], [9.564, 5.928, 5.973], [5.071, 0.993, 13.025], [0.152, 10.073, 6.019], [3.141, 5.958, 14.126], [6.719, 4.626, 13.887], [8.408, 1.641, 5.724], [4.251, 2.934, 7.168], [5.741, 6.997, 7.394], [2.952, 10.233, 11.793], [5.97, 5.375, 7.315], [7.142, 5.053, 6.252], [6.069, 6.814, 10.347], [5.689, 0.572, 5.986], [8.088, 7.968, 6.849], [10.138, 7.206, 8.284], [0.527, 2.34, 10.468], [10.431, 6.632, 10.743], [5.869, 5.201, 10.226], [8.391, 1.663, 7.358], [3.017, 3.818, 10.856], [6.766, 9.087, 8.835], [2.854, 0.858, 6.031], [1.548, 0.157, 5.359], [4.211, 0.313, 5.316], [1.151, 0.944, 9.876], [0.114, 7.885, 9.715], [8.247, 2.761, 12.71], [4.342, 4.704, 10.427], [8.897, 0.217, 12.1], [2.438, 3.636, 15.493], [4.683, 4.481, 6.869], [8.621, 9.227, 11.546], [2.95, 8.795, 10.992], [8.93, 5.344, 12.576], [9.536, 2.498, 9.775], [3.076, 2.492, 6.106], [7.675, 4.293, 12.632], [6.816, 4.422, 11.27], [6.43, 4.784, 8.751], [9.511, 9.002, 10.19], [9.149, 4.119, 7.764], [9.894, 6.607, 12.272], [2.651, 0.53, 7.642], [2.893, 7.558, 12.055], [9.586, 7.378, 6.75], [9.504, 0.503, 5.325], [8.792, 3.213, 5.325], [6.974, 1.133, 5.135], [3.417, 2.399, 11.6], [6.045, 9.573, 6.48], [3.504, 1.082, 12.572], [5.433, 1.809, 7.022], [8.686, 4.574, 6.27], [0.229, 2.171, 12.037], [9.398, 1.603, 12.785], [3.02, 5.198, 15.569], [1.196, 0.878, 8.275], [4.585, 5.321, 16.1], [10.424, 8.464, 5.853], [8.346, 1.657, 20.035], [1.448, 1.648, 19.977], [4.869, 4.176, 19.886], [8.473, 5.659, 18.207], [10.108, 0.242, 21.881], [3.103, 3.065, 19.585], [4.878, 6.873, 20.038], [10.194, 4.417, 17.925], [4.943, 0.238, 18.324], [10.071, 3.042, 19.52], [10.14, 8.263, 19.539], [6.624, 8.158, 19.549], [6.608, 4.021, 23.269], [4.746, 2.767, 15.266], [4.859, 7.973, 23.634], [4.779, 1.596, 19.95], [4.859, 6.605, 22.163], [1.335, 9.413, 19.851], [3.104, 2.77, 21.683], [6.608, 5.489, 21.875], [10.111, 2.77, 21.686], [10.107, 4.019, 23.272], [3.106, 0.241, 21.878], [8.308, 0.337, 18.373], [4.855, 2.724, 23.634], [1.36, 7.97, 23.635], [6.605, 6.675, 18.112], [10.107, 5.489, 21.879], [6.91, -0.487, 14.293], [1.36, 2.723, 23.646], [1.357, -0.088, 23.696], [8.358, -0.084, 23.695], [3.108, 9.752, 18.084], [8.354, 5.168, 23.693], [6.615, 2.768, 21.686], [4.859, -0.086, 23.688], [8.233, 4.132, 19.504], [4.858, 1.355, 22.162], [6.615, 8.018, 21.68], [1.385, 0.369, 18.411], [1.357, 6.604, 22.16], [1.357, 5.166, 23.693], [8.358, 6.606, 22.161], [1.368, 5.638, 18.333], [8.414, 9.359, 19.741], [2.408, 4.87, 11.952], [10.078, 1.631, 18.097], [1.347, 6.887, 19.985], [10.108, 9.266, 23.266], [3.133, 8.312, 19.608], [4.705, 0.38, 16.052], [6.615, 1.509, 18.136], [3.11, 5.49, 21.879], [6.61, 9.27, 23.265], [10.11, 8.019, 21.679], [10.287, 9.668, 17.846], [6.529, 2.948, 19.546], [8.396, 6.851, 19.987], [1.357, 1.357, 22.17], [8.36, 1.359, 22.168], [3.107, 9.266, 23.265], [8.363, 2.724, 23.644], [1.467, 0.728, 16.277], [1.315, 4.146, 19.822], [3.107, 4.019, 23.27], [6.612, 0.24, 21.875], [6.576, 9.509, 17.999], [4.86, 5.166, 23.696], [8.361, 7.973, 23.636], [4.785, 5.598, 18.377], [3.107, 8.018, 21.678], [3.207, 6.994, 18.119], [6.361, 4.073, 15.759], [8.4, 0.138, 16.349], [3.203, 1.824, 17.812], [4.901, 9.378, 19.837], [6.008, 0.94, 14.734], [1.764, 5.918, 16.286], [0.726, 6.483, 13.194], [10.077, 6.926, 18.009], [10.374, 9.02, 14.983], [3.071, 4.458, 18.116], [10.197, 4.13, 15.276], [6.098, 4.002, 17.714], [10.15, 0.076, 15.748], [2.596, 8.446, 15.648], [7.842, 7.997, 15.395], [3.136, 1.898, 15.779], [7.895, 5.083, 16.267], [5.625, 1.609, 9.774], [9.856, 1.332, 14.299], [7.173, 2.398, 15.364]]}, "run_times": ["melt and quench of 2 cells with the learned potential PET-MAD, 64 runs (164 atoms): 2,164 to 11,485 s each on 4 vCPUs (AMD EPYC, Intel Xeon).", "r²SCAN relaxation, 126 runs (164 atoms): 118 to 1,470 s each on 16 vCPUs (AMD EPYC, Intel Xeon).", "HSE06 single point, 4 runs (164 atoms): 446 to 1,003 s each on 16 vCPUs (AMD EPYC, Intel Xeon)."]}